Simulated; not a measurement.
{"formula": "LuCmSe3", "space_group": "Cmcm", "property": "refractive index and optical absorption", "method": {"name": "r²SCAN+rVV10 by independent particles, moved to HSE06's gap, without excitons, local fields, phonons or spin–orbit coupling", "program": "dft", "known_error": "We have no test on magnets, and in our tests on 54 other crystals with direct gaps over 1.2 eV, it missed the refractive index measured below the gap by 3% on average."}, "notes": ["In a magnet one shift for all transitions is crude, and those within an ion's own shell, which colour many such crystals, are missing. If p, d or f levels of Cm form a band edge, spin–orbit coupling mixes them, which can brighten a weak or forbidden transition, though not one that parity forbids. r²SCAN+rVV10 misplaces the f levels of Cm, so the transitions from or to them are unreliable.", "Spin–orbit coupling, which is left out, narrows the band gap by an estimated 0.07 eV, and may move the onsets by as much.", "The onsets share the error of HSE06's gap. We have no test on such magnets, and in our tests on four magnetic dioxides of actinides HSE06 missed the measured gap by 0.3 eV on average.", "The remaining notes are on the crystal's structure and ground state.", "Nearly all the compounds of Cm from which the hull is built are copies of like elements' compounds, so a missing competing phase is likelier than usual.", "r²SCAN+rVV10 can choose the wrong magnetic order, or give one to a crystal that really has none."], "caution": "Some of these results are doubtful; see the notes after them.", "values": {"refractive_index_at_long_wavelengths": 2.82, "electronic_permittivity": 7.94, "refractive_index_at_589_nm": 3.28, "refractive_index_at_589_nm_by_polarisation": {"along a": 3.54, "along b": 3.17, "along c": 3.12}, "birefringence_at_long_wavelengths": 0.104, "birefringence_at_589_nm": 0.421, "abbe_number": null, "onset_of_direct_absorption_at_1_per_μm_eV": 2.1, "onset_above_band_gap_eV": 0.93, "onset_of_direct_absorption_at_10_per_μm_eV": 2.76, "direct_absorption_at_589_nm_per_μm": 1.3, "efficiency_of_an_ideal_solar_cell_0.5_μm_thick_by_direct_absorption_percent": 11.7}, "structure": {"cell": {"a": 3.962, "b": 12.946, "c": 9.858}, "sites": [["Lu", "4a", 0, 0, 0], ["Cm", "4c", 0, 0.2508, 0.25], ["Se", "4c", 0, 0.9118, 0.25], ["Se", "8f", 0, 0.3558, 0.5639]], "relaxed_in": "r²SCAN+rVV10", "starting_structure": "a guess, made by putting other elements into another crystal's structure, with its cell estimated from like compounds, by learned potentials and a fit to DFT's volumes"}, "ground_state": {"method": "r²SCAN+rVV10", "program": "dft", "energy_above_hull_meV_per_atom": 0, "magnetic_order": "antiferromagnetic", "kind_of_order_is_decided_in_this_method": false}, "notes_on_the_results": {"notes": ["Every transition is moved up by 0.37 eV, which makes the least direct gap 1.16 eV, as in HSE06. That is also its band gap.", "The transition across r²SCAN+rVV10's least direct gap is forbidden or nearly so: its Kane energy 2|p|²/m is under 0.01 eV. The first transition at that point whose mean Kane energy is 1 eV or more lies 0.98 eV higher.", "Direct absorption that is under 1 per μm, but can still matter in a thick piece, begins at the least direct gap of 1.16 eV.", "The polarisations' onsets lie close together: their spread, from where one reaches 1 per μm to where all do, is 0.02 eV.", "Up to 8 eV, the mean ε₂, smoothed by 0.1 eV, has a peak of 12 at 5.1 eV.", "Light of 589 nm lies above the direct gap, so the index there is the real part of a complex one, which we haven't tested and which can change fast with the wavelength. The mean index rises by 0.1979 from 656 to 486 nm, for an Abbe number of 11.6, which doesn't count, since the crystal absorbs at or near those wavelengths.", "Sunlight (AM1.5G) offers 41.7 mA/cm² above the band gap of 1.16 eV, of which a film 500 nm thick on a mirror, with no reflection at its front, absorbs 15.1. With only the radiative loss of a perfect absorber with that gap, a film's efficiency would be 11.7%.", "The remaining notes are on the crystal's structure and ground state.", "The magnetic order is undecided, since the lowest states are too close to rank with confidence.", "The gap depends on the order: in r²SCAN+rVV10 and on the same k-points, another state, with a net moment of 7.0 μB per formula unit, has a gap that is 0.09 eV narrower.", "The ground state's band edges weren't searched for again with spin–orbit coupling, so its gap with that may be too wide.", "At its size, the gap in r²SCAN+rVV10 is typically 20 to 40% too narrow, by our tests, and can be under half the real one."]}, "run_times": {"this_property": ["HSE06 single point with band energies, 2 runs (20 atoms, 24 k-points, bands at 2 k-points, spin-polarised): 9.1 to 11 min each on 32 vCPUs (Intel Xeon).", "PBEsol+U single point, 2 runs (20 atoms, 6 k-points, spin-polarised): 34 to 36 s each on 4 vCPUs (Intel Xeon).", "PBEsol+U search for the lowest filling of the orbitals (20 atoms, 6 k-points, spin-polarised, light settings): 42 s on 4 vCPUs (Intel Xeon).", "r²SCAN+rVV10 single point with independent-particle optics, 2 runs (20 atoms, 80 k-points, spin-polarised): 2.3 min (1 k-point for the optics, 98 empty bands) and 2.0 h (160 empty bands, k·p interpolation between the k-points) on 16 vCPUs (Intel Xeon).", "Together these used 43 vCPU-hours."]}}